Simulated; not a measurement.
{"step": "Rh(acac)(cod)* → Rh(acac)* + cod*", "covered_by": "O*, 12 in the cell, or 7.6 a nm²", "abbreviations": {"acac": "acetylacetonate, C5H7O2", "cod": "1,5-cyclooctadiene, C8H12"}, "face": "Rh(111)", "about": "Part of a network of reactions for the thermal atomic layer deposition of Rh on itself. The slab was cut from the crystal at rev-vdW-DF2's lattice (a = 3.811 Å), and is 6.6 Å thick, with its lowest 50% of atoms held. In rev-vdW-DF2's tests of this slab with Cl, CO and an adatom, a finer k-mesh than the energies' moved an energy of adsorption by up to 0.01 eV (0.6%), a wider cell (where the site was the same) by 0.04 eV (2.1%), and more held layers by 0.06 eV (3.0%), where the percentages are of those energies' mean size. The clean slab has no moment in rev-vdW-DF2, but r²SCAN+rVV10 has a magnetic state that is 3 meV an atom lower, which isn't used.", "method": "Plane-wave PAW DFT in our DFT code. rev-vdW-DF2 made the structures and vibrations, from starts that learned potentials proposed, and r²SCAN+rVV10, optB88-vdW and RPBE are single points on those structures. optB88-vdW is close kin to rev-vdW-DF2, so their agreement shows little. RPBE has no dispersion, so it binds large fragments too weakly, to the slab and to each other. A star marks what is adsorbed. Energies are electronic, with no zero-point energy unless they say so. PET-MAD ran with D3 dispersion. The slab is Rh100, with its lowest 50 atoms held, in a cell of 1.57 nm² by 27.5 Å, with a dipole correction. Its k-mesh is 2×2 shifted for structures and 3×3 for energies, which are extrapolated from a Gaussian smearing of 0.2 eV. Each energy had a search for lower electronic states. rev-vdW-DF2's also tested for a magnet, and the other methods have spin only where it found one. In a bond or a structure the slab's atoms are marked (s) and the layer's (l), and z is from the slab's highest atom under the layer alone. Atoms count as bonded within 1.22 times the sum of their covalent radii plus 0.1 Å, and hollows of different stacking aren't told apart. Wavenumbers are with the slab held still, so by the reduced mass the stretch of a bond to one of its atoms is too low, by up to about half where that atom is much the lighter. The layer is held still too, so the stretch of a heavy atom's bond to one of its light atoms can be several times too low. The layer's copies are spectators, and whatever the equation names is added to them. Every structure has that same count, which stay whole on the slab but are arranged anew, and its energy is taken against the layer alone, as its own search arranged it, which needn't be the lowest way. What is added can squeeze the spectators into the rest of a small cell, which can cost more than on a wide face at this coverage. Only a metal atom that is added, bare or in a complex, may bond to spectators, and not if one of its ligands is their like. Any other bond to one counts as another species, and so as another step. Whether such a layer would form, or last at a process's temperature, isn't tested here. Each reactant and product is at its lowest found, in a cell of its own with the whole layer. But Rh(acac)(cod)* was sought by landing the free molecule, so a lower form may lie behind a barrier. A path may pass through such a form, and the values still count from the given one.", "the_layer_alone_in_rev-vdW-DF2": {"copies_by_their_bonds": {"O to 3 Rh": 12}}, "search": "The learned potential PET-MAD began 64 scans, and refined the lowest. DFT tried 2 of its lowest paths, and a lower one may exist. Moves between sites, of the spectators too, are taken to be faster than the step.", "known_errors": ["Against 15 barriers of small molecules on Ru, Rh, Ir and NiAl, derived from measurements (three are those of functionals that match molecular beams, one of them RPBE), the mean absolute error was 0.41 eV (46% of the mean size) in rev-vdW-DF2, 0.50 (55%) in r²SCAN+rVV10, 0.35 (39%) in optB88-vdW and 0.16 (18%) in RPBE. On average rev-vdW-DF2 put the 7 from the gas 0.56 eV (77%) too low, the 5 splittings on the surface 0.29 eV (31%) too low and the 3 recombinations 0.28 eV (22%) too high. In rev-vdW-DF2, 29 differences between them of over 0.2 eV (0.87 on average) were 58% off, and 86% had the right sign. So rev-vdW-DF2 missed our pass mark (0.2 eV and 25%, with differences under 50% off and 85% right in sign). RPBE met it. Trends between faces are barely tested. No measured case had a halogen, a precursor or a large ligand, or was on Mo or a silicide.", "In all 26 whole reactions that were checked against tabulated enthalpies (of metal halides, carbonyls and RuO₄), all four methods put the way from the gaseous precursor to the film too far uphill, by a mean 1.6 to 1.9 eV a molecule (47% to 57% of the mean size). Their spread doesn't show this error, and how it's shared among the steps is unknown.", "That check is of clean faces. Among spectators only two values were checked, water's binding among O on Ru and CO's barrier to burning among O on Rh (with 0.44 of a layer, against the measured 0.5), and the mean absolute error was 0.18 eV (20% of the mean size) in rev-vdW-DF2, 0.33 (37%) in r²SCAN+rVV10, 0.18 (21%) in optB88-vdW and 0.27 (30%) in RPBE. These are too few for a pass.", "A lower arrangement may exist. A fragment that is no step's reactant has seldom had such a start.", "Of 161 random states and tops on covered faces, a search twice as long from another seed found one lower by over 0.1 eV for 29 (18%), by 1.12 eV at most, and only a higher one for 25. It found one for 1 of the 2 that had none.", "In 14 random cases with no spin in the narrower cells, VASP's r²SCAN+rVV10 gave the saddles' heights over their two ends within 0.008 eV of this program's on average (1.0% of their mean size), and 0.04 eV at worst."], "outcome": "On the lowest proposed path DFT couldn't converge this step's saddle, so the barrier is only an estimate, which may be too high or too low. The top is no stationary point: DFT relaxed it with its reacting coordinates held where PET-MAD's path was highest, and with springs on any other bond within the adsorbate that was about to part. Its distances from the slab were held too, as a first relaxation slid away from that point or was otherwise unsound. ", "entrance": "PET-MAD pressed the molecule through the layer onto the slab and lifted it off in several ways, and DFT relaxed only the highest point of the lowest one or two, with the height of its centre held and springs that keep its bonds from stretching far, which can raise it. A point whose layer then moved by over 0.8 Å is passed over, so the easiest way in may be lower. It lay 3.1 Å from the slab, and at -0.56 eV against the free molecule in rev-vdW-DF2. So no clear barrier over the gas was seen, but the potential may hide one further in.", "in_rev-vdW-DF2": {"apart": {"Rh(acac)(cod)*": "Rh to 1 Rh; C to 1 Rh; O to 1 Rh; Rh to a spectator's O"}, "at_the_top": {"bonds_to_the_slab_Å": {"Rh1–Rh(s)": [2.51, 2.71, 2.86], "C8–Rh(s)": [2.24]}, "own_bonds_Å": {"C2–C6": 1.49, "Rh1–O7": 2.05, "C6–O7": 1.26, "C6–C8": 1.45, "C8–C10": 1.47, "C10–C11": 1.5, "Rh1–O15": 2.05, "C10–O15": 1.26, "C16–C18": 1.35, "C18–C20": 1.5, "C20–C23": 1.54, "C23–C26": 1.5, "C26–C28": 1.34, "C28–C30": 1.5, "C16–C33": 1.5, "C30–C33": 1.55}, "bader_charge_e": 0.7, "bader_charges_e": {"Rh1": 0.76, "C2": 0.02, "C6": 0.79, "O7": -1.04, "C8": -0.13, "C10": 0.8, "C11": 0.0, "O15": -1.06, "C16": -0.04, "C18": -0.06, "C20": 0.05, "C23": 0.06, "C26": -0.05, "C28": -0.04, "C30": 0.04, "C33": 0.05}, "work_function_eV": {"the_layer_alone": 6.37, "with_it": 5.0}, "wavenumbers_cm-1": "37i 28 45 51 63 66 71 90 125 131 140 160 172 177 193 199 217 220 242 256 262 266 267 303 323 359 393 456 460 482 507 577 605 647 649 672 708 722 802 820 839 865 873 895 906 961 963 969 980 987 990 993 999 1004 1014 1067 1079 1143 1169 1170 1181 1213 1219 1251 1261 1296 1304 1336 1337 1344 1344 1354 1386 1390 1395 1400 1410 1411 1416 1421 1435 1471 1481 1519 1614 1641 2895 2900 2922 2927 2930 2947 2949 2974 2991 3005 3010 3012 3019 3028 3042 3043 3055 3067 3071", "to_the_nearest_spectators_Å": ["Rh1–O(l) 1.95", "H9–O(l) 2.18", "H32–O(l) 2.19"]}}, "notes": ["The clean face's top is no saddle.", "In RPBE the reactant lies above the free molecule at this structure, so barriers and rates from that state mean little there."], "run_times": ["a search for a fragment's layers with the learned potential PET-MAD (133 atoms): 1,316 s on 16 vCPUs (AMD EPYC).", "anneals by molecular dynamics, and relaxations with a learned potential, and not DFT (112 atoms): 91 s on one shared H100.", "relaxations with a learned potential, and not DFT (112 atoms): 1 s on one shared H100.", "rev-vdW-DF2 relaxation of a slab in our DFT code, 5 runs (112 atoms): 83 to 124 s each on 16 vCPUs (AMD EPYC).", "rev-vdW-DF2 single point on a slab in our DFT code, with a search for lower electronic states, 4 runs (112 to 147 atoms): 72 to 3,817 s each on 16 vCPUs (AMD EPYC, Intel Xeon).", "a search for a fragment's poses with the learned potential PET-MAD (135 atoms): 2,110 s on 16 vCPUs (AMD EPYC).", "a search for a step's saddles with the learned potential PET-MAD, 2 runs (135 to 147 atoms): 7,950 to 8,745 s each on 16 vCPUs (AMD EPYC).", "a search for a fragment's poses among spectators with the learned potential PET-MAD (147 atoms): 2,195 s on 16 vCPUs (AMD EPYC).", "rev-vdW-DF2 search for a saddle and its ends in our DFT code, with the learned potential PET-MAD choosing the steps (147 atoms): 3,047 s on 16 vCPUs (AMD EPYC).", "r²SCAN+rVV10 single point on a slab in our DFT code, with a search for lower electronic states, 2 runs (112 to 147 atoms): 408 to 1,193 s each on 16 vCPUs (AMD EPYC, Intel Xeon).", "optB88-vdW single point on a slab in our DFT code, with a search for lower electronic states, 2 runs (112 to 147 atoms): 104 to 278 s each on 16 vCPUs (AMD EPYC).", "RPBE single point on a slab in our DFT code, with a search for lower electronic states, 2 runs (112 to 147 atoms): 100 to 249 s each on 16 vCPUs (AMD EPYC, Intel Xeon).", "rev-vdW-DF2 relaxation of a held top in our DFT code, with the learned potential PET-MAD choosing the steps (147 atoms): 363 s on 16 vCPUs (Intel Xeon).", "rev-vdW-DF2 force constants of an adsorbate by finite differences in our DFT code, 6 runs (147 atoms): 1,796 to 7,065 s each on 16 vCPUs (AMD EPYC, Intel Xeon)."]}